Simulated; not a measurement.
{"formula": "La3ONS2", "space_group": "C2/m", "property": "point defect", "of": {"defect": "C on O's site"}, "method": {"name": "r²SCAN supercell at one k-point, searched from several starting structures in PBEsol, relaxed in VASP, given its energies by single points in our DFT code, corrected for its size, and set against HSE06's band edges", "program": "VASP 6.6.1 for the supercells' structures, with our DFT code for their energies, our DFT code for the band edges and the permittivity, and pydefect 0.10.1 for the correction", "known_error": "Twenty-four acceptors' levels were 0.26 eV from measured ones on average, and mostly too deep; formation energies were 0.5 eV off for Schottky and Frenkel pairs, nearly all in halides, and a like calculation of neutral oxygen vacancies was 0.8 eV off. All those tests but the oxygen vacancies' had VASP's energies for the supercells, and not our DFT code's. The cells weren't relaxed again in our DFT code, which would usually change the energies only slightly. A capture's relaxation and emission peak are more sensitive to that."}, "notes": ["Charges from +4 to −2 were calculated, in a supercell of 56 atoms whose images lie 10.0 Å apart. There, at one mean-value k-point, away from Γ, VASP relaxed 28 defect structures with PBEsol, and then, with r²SCAN, the best at each charge that the defect held. A relaxation stops, often at its first step in the second functional, once it is predicted to gain under 4 meV more in the first or 8 meV in the second, and that gain is counted. One that runs out of steps may have up to 50 meV left. The size correction (after Kumagai and Oba) uses a static permittivity of 15.0 to 19.7 by axis.", "The remaining notes are on the crystal's structure and ground state.", "The gap in r²SCAN is typically 20 to 30% too narrow, by our tests."], "caution": "Some of these results are doubtful; see the notes after them.", "values": {"host_band_gap_eV": 2.93, "stable_charges": null, "transition_levels": [{"charges": "+4/+2", "above_valence_band_eV": 1.71, "below_conduction_band_eV": 1.21}, {"charges": "+2/+1", "above_valence_band_eV": 2.22, "below_conduction_band_eV": 0.71}, {"charges": "+1/-2", "above_valence_band_eV": 2.31, "below_conduction_band_eV": 0.62}], "formation_energy_with_fermi_level_at_valence_band_top_eV": {"+4": -5.4, "+3": -3.4, "+2": -1.97, "+1": 0.24, "0": 3.17, "-1": 4.88, "-2": 7.17}, "formation_energy_with_fermi_level_in_mid_gap_eV": null, "growth_for_these_energies": {"favours_the_defect": "most", "chemical_potentials_from_elements_at_0_K_eV": {"C": 0.0, "O": -5.57}, "in_equilibrium_with": ["solid La₂O₂S from the Materials Project", "solid La₂C₂S from our own calculations"]}, "unpaired_electrons": {"+4": 0, "+2": 0, "+1": 1, "-2": 0}}, "structure": {"cell": {"a": 15.88, "b": 4.091, "c": 10.07, "beta": 97.78}, "sites": [["La", "4i", 0.0447, 0, 0.2696], ["La", "4i", 0.2014, 0, 0.6706], ["La", "4i", 0.3854, 0, 0.0481], ["O", "4i", 0.4663, 0, 0.8565], ["N", "4i", 0.1013, 0, 0.8105], ["S", "4i", 0.2108, 0, 0.1552], ["S", "4i", 0.369, 0, 0.5235]], "relaxed_in": "r²SCAN", "starting_structure": "a calculated one, made by putting other elements into a structure from the Materials Project or the Crystallography Open Database and relaxing it with the learned potential PET-OMat"}, "ground_state": {"method": "r²SCAN", "program": "our DFT code", "energy_above_hull_meV_per_atom": 4, "magnetic_order": "none"}, "notes_on_the_results": {"notes": ["Aligned by the mean electrostatic potential, HSE06's valence-band top lies 0.47 eV below r²SCAN's, and its conduction-band bottom 0.16 eV above r²SCAN's, whose gap is 2.29 eV with the supercell's settings. Unless it is said below, a deep level stays put while those edges move, so its depth changes by that edge's shift.", "The formation energies and levels are from single points in our DFT code with r²SCAN, at the same k-point, on the structures that VASP relaxed: the perfect cell's and the defect's at charges of +4, +3, +2, +1, 0, −1 and −2. The elements' energies are our DFT code's too, as the chemical potentials are. The structures, the spins, the orbitals that decide which states count and the relaxation that follows a capture are VASP's. So are r²SCAN's own gap and band edges above.", "The level (+4/+2) takes more than one electron at once (negative U), and there the charge +3 lies 0.29 eV higher. The level (+1/−2) takes more than one electron at once (negative U), and there the charge 0 lies 0.61 eV higher and −1 lies 0.02 eV higher.", "At a charge of −2, it has 4 La at 2.36 to 2.41 Å, where O had 4 La at 2.40 to 2.46 Å. At a charge of +1, with one unpaired electron and 60% of the atoms' spin on one C, one La and one N, it has 1 N at 1.35 Å and 2 La at 2.43 Å, where O had 4 La at 2.40 to 2.46 Å (of which 2 La are now 2.88 to 3.09 Å away), and lies 1.0 Å off the site, and one N atom has moved 0.8 Å towards the defect's site. At a charge of +2, it has 1 N at 1.28 Å and 2 La at 2.45 to 2.48 Å, where O had 4 La at 2.40 to 2.46 Å (of which 2 La are now 2.94 to 3.25 Å away), and lies 1.0 Å off the site, and one N atom has moved 0.8 Å towards the defect's site. At a charge of +4, it has 2 N at 1.36 Å, where O had 4 La at 2.40 to 2.46 Å (of which 4 La are now 2.64 to 4.17 Å away), and lies 1.7 Å off the site, and 2 N atoms have moved 0.9 Å towards the defect's site.", "These energies put the crystal 4 meV per atom above its competing phases of other formulas, which is within the functional's error, so it is taken as level with them, which narrows the chemical potentials' range or fixes them.", "Much of the conduction-band bottom lies on La, whose 4f levels r²SCAN misplaces, so the defect's levels are less sure than usual. Not every starting structure settled in the search for a distortion that traps an electron at a charge of +2, so a lower state at a charge of +1 may have been missed.", "These further numbers aren't settled. At a charge of +1 the search for a trapped electron found one that is bound by 0.89 eV, but its level reached the gap's other edge, where this method can't follow it. The distortion that traps the electron costs 0.61 eV, so that its light would peak at 1.43 eV.", "N₂ and O₂ are taken as no richer than at 1000 K and 1 bar, and all else is at 0 K. With the Fermi level less than 1.35 eV above the valence-band top its energy is below zero, so it would form until it had pushed the Fermi level back.", "The size correction reaches 1.6 eV, so the energy at a charge of +4 is less sure. No charge more positive than +4 was calculated, though it may reach one, so a level may be missing, and the formation energy too high. Only the nearest neighbours are listed, so longer bonds may be left out. HSE06 often makes so wide a gap too narrow, by a few tenths of an eV or, in the widest, by over 2 eV, so levels may lie further from one edge or both than is given, and one just inside the true gap may be missed. The edges' error also passes into the formation energies of charged states, and of those with a shallow or localised carrier.", "With two or more holes, this defect may have a lower structure than the search found, since the atoms around it can then bond or move in more ways than were tried. So the values that this is likeliest to change aren't given, and the others are for the structures that were found."]}, "run_times": {"this_property": ["Our DFT code, r²SCAN single point (14 atoms, 36 k-points): 15 s on 4 vCPUs (Intel Xeon).", "Our DFT code, HSE06 single point with band energies (14 atoms, 36 k-points, bands at 3 k-points): 3.4 min on 16 vCPUs (Intel Xeon).", "Our DFT code, r²SCAN single point with band energies (14 atoms, 60 k-points, bands at 4 k-points): 25 s on 4 vCPUs (Intel Xeon).", "Our DFT code, r²SCAN DFPT Γ-point phonons, permittivity and Born charges with their ground state (14 atoms, 60 k-points, further k-points of its own for the field's response): 52 s on 16 vCPUs (AMD EPYC).", "pydefect, finite-size charge corrections, 38 runs: 2 to 4 s each on 4 vCPUs, summing to 92 s.", "Our DFT code, r²SCAN single point, 8 runs (56 atoms, 1 k-point): from 62 s to 3.8 min (spin-polarised, charged cell) on 4 vCPUs (Intel Xeon), summing to 17 min.", "Its runs, timed or not, include those on the perfect crystal, and any on an element, but not those behind its hull of competing phases."]}}